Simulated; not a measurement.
{"formula": "CsCaCuBr4", "space_group": "P2_1/m", "property": "refractive index and optical absorption", "method": {"name": "r²SCAN+rVV10 by independent particles, moved to HSE06's gap, without excitons, local fields, phonons or spin–orbit coupling", "program": "dft", "known_error": "In our tests on 54 crystals with direct gaps over 1.2 eV, it missed the refractive index measured below the gap by 3% on average, while Abbe numbers were about a quarter too high, and absorption near the edge was often only half the measured."}, "notes": ["The onsets rest on HSE06's gap, which is too narrow in such halides, and leave out excitons, which lower a real edge and so take back part of that error. In our tests on five, that gap lay from 1.5 eV under the measured edge of absorption to 0.3 above it.", "The remaining notes are on the crystal's structure and ground state.", "r²SCAN binds monovalent Cu in halides too weakly against divalent Cu and the metal, by 0.3 to 0.5 eV for each Cu atom in our tests against measurement. So it makes the real CuCl, CuBr and CuI unstable, and halides with less Cu too stable.", "r²SCAN+rVV10 puts Cu's and Ag's filled d levels too high, so such a compound's gap is typically 1 to 2 eV too narrow, and can close."], "values": {"refractive_index_at_long_wavelengths": 1.82, "electronic_permittivity": 3.32, "refractive_index_at_589_nm": 1.86, "refractive_index_at_589_nm_by_polarisation": {"along b": 1.84, "at 20° from c": 1.86, "at 39° from a": 1.88}, "birefringence_at_long_wavelengths": 0.038, "birefringence_at_589_nm": 0.041, "abbe_number": 32, "onset_of_direct_absorption_at_1_per_μm_eV": 4.46, "onset_above_band_gap_eV": 0.34, "onset_of_direct_absorption_at_10_per_μm_eV": 5.29, "direct_absorption_at_589_nm_per_μm": 0, "efficiency_of_an_ideal_solar_cell_0.5_μm_thick_by_direct_absorption_percent": 0.0}, "structure": {"cell": {"a": 6.553, "b": 7.316, "c": 9.487, "beta": 108.24}, "sites": [["Cs", "2e", 0.1813, 0.25, 0.446], ["Ca", "2e", 0.6691, 0.25, 0.946], ["Cu", "2e", 0.1168, 0.25, 0.8243], ["Br", "2e", 0.1203, 0.25, 0.0777], ["Br", "2e", 0.758, 0.25, 0.6526], ["Br", "4f", 0.3343, 0.5108, 0.7939]], "relaxed_in": "r²SCAN+rVV10", "starting_structure": "a calculated one from the Alexandria database"}, "ground_state": {"method": "r²SCAN+rVV10", "program": "dft", "energy_above_hull_meV_per_atom": 37, "magnetic_order": "none"}, "notes_on_the_results": {"notes": ["Every transition is moved up by 1.18 eV, which makes the least direct gap 4.22 eV, as in HSE06. The band gap in HSE06 is 4.12 eV, and without phonons nothing is absorbed between the two.", "The transition across r²SCAN+rVV10's least direct gap, at Γ, is weak: its Kane energy 2|p|²/m is 0.41 eV, as a mean over polarisations. That is summed over the 2 transitions within about 0.03 eV of the lowest. The first transition at that point whose mean Kane energy is 1 eV or more lies 2.09 eV higher.", "Some polarisation reaches 1 per μm at 4.32 eV, and at 4.50 eV all of them do, a spread of 0.18 eV. The first polarisation lies along b and the last at 34° from a, 90° apart.", "Up to 11 eV, the mean ε₂, smoothed by 0.1 eV, has peaks of 2.1 at 5.7 eV and 5.5 at 8.8 eV."]}, "run_times": {"this_property": ["HSE06 single point with band energies (14 atoms, 24 k-points, bands at 4 k-points): 35 s on 16 vCPUs (Intel Xeon).", "r²SCAN+rVV10 single point with independent-particle optics (14 atoms, 48 k-points, 24-point k-mesh for the optics, 152 bands, k·p interpolation between the k-points): 1.8 min on 4 vCPUs (Intel Xeon).", "r²SCAN+rVV10 single point with independent-particle optics (14 atoms, 48 k-points, 1 k-point for the optics, 42 empty bands): 64 s on 4 vCPUs (Intel Xeon).", "Together these used 21 vCPU-minutes."]}}